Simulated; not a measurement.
{"formula": "CrNiRh2", "space_group": "P4/mmm", "property": "relaxed structure and formation energy", "method": {"name": "r²SCAN", "program": "dft", "known_error": "On magnetic metals in our tests, it missed measured formation enthalpies by 0.08 eV per atom and volumes by 2% on average. Its competing phases and elements may have used any of our builds. Put on one zero, their energies agreed within 0.13 meV per atom in nine of ten, but about one magnetic run in fifty ended in another state."}, "notes": ["A learned potential took the relaxation's first steps, and DFT finished it. No distortion of lower symmetry was looked for, except any that an order of spins or orbitals brings, so the crystal may be unstable against one.", "The hull is built from a list of measured and predicted phases of these elements, in the same method. Most of those were relaxed by a learned potential and then loosely by DFT, which in a few left the potential's cell as it was.", "In our tests the cohesive energies of 22 transition metals missed by 0.4 eV per atom on average, and a compound carries its elements' errors in proportion.", "The states at the Fermi level are averaged over about 0.1 eV.", "The formation energy is relative to antiferromagnetic bcc Cr, ferromagnetic fcc Ni and fcc Rh.", "Our list of phases has no other structure of this formula, so none was compared.", "r²SCAN puts the magnetic metals Cr, Fe and Co too low in energy beside many of their compounds, so one that has been made can seem unstable, most of all where that element is among its competing phases. In our tests, the formation energies of CoSb, Co₂P, Zr₂Co, HfCo₂, FeGe, FeSi and Cr₃Si lay about 0.1 to 0.2 eV per atom above measured ones, but those of Pt's alloys with Cr or Fe (CrPt₃, FePt, FePt₃ and Fe₃Pt) lay about as far below.", "r²SCAN can give a metal moments that are too large, or that the real one lacks, and can choose the wrong order."], "values": {"formation_energy_eV_per_atom": -0.087, "energy_above_hull_meV_per_atom": 28, "cohesive_energy_eV_per_atom": 4.84, "band_gap_eV": 0.0, "states_at_fermi_level_per_eV_per_atom": 0.96, "unenhanced_sommerfeld_coefficient_mJ_per_K2_per_mol_of_atoms": 2.27, "density_g_per_cm3": 10.22, "volume_Å3_per_atom": 12.86, "magnetic_order": "ferrimagnetic", "kind_of_order_is_decided_in_this_method": true, "net_moment_μB_per_formula_unit": 0.76, "dimensions_of_bonding": 3, "is_polar": false, "nearest_neighbours_Å": {"Cr–Rh": 2.61, "Ni–Rh": 2.61}, "neighbours": {"Cr": "8 Rh at 2.61 Å and 4 Ni at 2.66 Å [cuboctahedron]", "Ni": "8 Rh at 2.61 Å and 4 Cr at 2.66 Å [cuboctahedron]", "Rh": "4 Cr at 2.61 Å, 4 Ni at 2.61 Å and 4 Rh at 2.66 Å [cuboctahedron]"}, "shortest_distances_of_other_pairs_Å": {"Cr–Cr": 3.62, "Ni–Ni": 3.62}, "lowest_mixture_of_other_formulas": [{"formula": "CrRh3", "space_group": "Pm-3m", "share_of_atoms": 0.5, "formation_energy_eV_per_atom": -0.155, "structure_is_from": "the Materials Project"}, {"formula": "CrRh", "space_group": "P4/mmm", "share_of_atoms": 0.25, "formation_energy_eV_per_atom": -0.15, "structure_is_by_analogy": true}, {"formula": "Ni", "share_of_atoms": 0.25}], "energy_above_that_mixture_meV_per_atom": 28}, "structure": {"cell": {"a": 3.768, "c": 3.622}, "sites": [["Cr", "1a", 0, 0, 0], ["Ni", "1c", 0.5, 0.5, 0], ["Rh", "2e", 0, 0.5, 0.5]], "relaxed_in": "r²SCAN", "before_relaxation": {"source": "a calculated one, made by putting other elements into a structure from the Materials Project or the Crystallography Open Database and relaxing it with the learned potential PET-OMat", "space_group": "P4/mmm", "cell": {"a": 3.776, "c": 3.62}, "sites": [["Cr", "1a", 0, 0, 0], ["Ni", "1c", 0.5, 0.5, 0], ["Rh", "2e", 0, 0.5, 0.5]]}}, "run_times": {"relaxation_and_ground_state": ["The learned potential PET-OMat, first guess at the structure, which DFT may not use (4 atoms): 9 s on 4 vCPUs (AMD EPYC).", "r²SCAN single point, 2 runs (4 atoms, spin-polarised): 68 s (180 k-points) and 1.9 min (864 k-points, light settings) on 4 vCPUs (Intel Xeon).", "r²SCAN relaxation (4 atoms, 686 k-points, spin-polarised, 6 steps): 16 s on 4 vCPUs (AMD EPYC).", "r²SCAN relaxation, 4 runs (spin-polarised): from 14 s (8 atoms, 10×10×10 k-mesh, 4 steps) to 25 s (8 atoms, 392 k-points, 9 steps) on 16 vCPUs (AMD EPYC), summing to 69 s.", "r²SCAN single point, 9 runs: from 6 s (4 atoms, 864 k-points, light settings) to 33 s (8 atoms, 10×10×10 k-mesh, spin-polarised) on 4 vCPUs, summing to 2.5 min.", "r²SCAN single point (16 atoms, 256 k-points, spin-polarised, light settings): 13 s on 16 vCPUs (AMD EPYC).", "r²SCAN single point with band energies (4 atoms, 4,050 k-points, bands at 370 k-points, spin-polarised): 11 s on 16 vCPUs (AMD EPYC).", "Together these used 49 vCPU-minutes."]}}